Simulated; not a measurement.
{"formula": "Th3Bi4", "space_group": "I-43d", "property": "phonon spectrum", "method": {"name": "harmonic phonons by finite displacements in r²SCAN+rVV10", "program": "The DFT code for the forces and phonopy 4.13 for the interpolation, with our own scripts for the force constants and sums", "known_error": "In our tests of r²SCAN on insulators without moments, the highest optical frequency at Γ, without any longitudinal shift, was typically 1.3% from the measured one (91 crystals) and the entropy at 298 K 1.2% (62), with nine in ten within about 6 and 4%, but one soft polar mode was 30% too low."}, "notes": ["The force constants are from frozen waves at 3 distinct wavevectors, on a superlattice that is at least 16 Å across.", "The band gap in r²SCAN+rVV10 is too small for Born charges, so the LO–TO splitting is left out near Γ, and the top of each band of modes may be too low. So may the highest frequency, and any gap between the bands may be too wide or not be real.", "The sums over the modes are given whether or not the crystal survives to each temperature, and leave out anharmonicity and thermal expansion.", "An instability between the calculated wavevectors could be missed, as could a weak one to a uniform strain.", "The Debye temperature is that of a Debye spectrum with the same mean frequency, and can lie far from the usual one, which rests on the sound waves.", "The dispersion's lines are in the reciprocal axes of the conventional cell, and run from Γ up to the wave that doubles the primitive cell. A point with * is interpolated, which is least sure for the lowest branches, and can make a real mode imaginary. Without the LO–TO splitting, its longitudinal modes may be too low at ζ = 0, and any interpolated point is less sure.", "The vibrations are calculated without spin–orbit coupling, which can shift them with such heavy atoms.", "The remaining notes are on the crystal's structure and ground state.", "Without spin–orbit coupling, the gap in r²SCAN+rVV10 of a compound of Pb, Bi or Po can be far wider than the real one, as it is in PbTe and Bi₂Te₃.", "With spin–orbit coupling a gap in r²SCAN+rVV10 is usually too narrow, so it needn't be nearer the real one than the gap without."], "caution": "Some of these results are doubtful; see the notes after them.", "values": {"has_imaginary_modes": false, "highest_frequency_cm-1": 123, "optical_frequencies_at_gamma_cm-1": [57, 57, 57, 63, 63, 63, 65, 65, 65, 66, 66, 66, 79, 79, 79, 85, 87, 87, 87, 90, 90, 90, 101, 101, 110, 110, 110, 110, 110, 111, 111, 111, 115, 115, 115, 119, 119, 119, 121], "frequencies_at_zone_boundary_cm-1": {"N": [40, 40, 43, 43, 52, 52, 57, 57, 60, 60, 65, 65, 68, 68, 74, 74, 84, 84, 85, 85, 86, 86, 93, 93, 97, 97, 103, 103, 106, 106, 108, 108, 112, 112, 116, 116, 118, 118, 119, 119, 123, 123], "H": [49, 49, 49, 49, 52, 52, 52, 52, 52, 52, 52, 52, 82, 82, 82, 82, 82, 82, 91, 91, 91, 91, 91, 91, 99, 99, 99, 99, 104, 104, 104, 104, 104, 104, 119, 119, 119, 119, 119, 119, 121, 121]}, "dispersion_cm-1": {"(ζ, 0, 0)": {"ζ = 0": [0, 0, 0, 57, 57, 57, 63, 63, 63, 65, 65, 65, 66, 66, 66, 79, 79, 79, 85, 87, 87, 87, 90, 90, 90, 101, 101, 110, 110, 110, 110, 110, 111, 111, 111, 115, 115, 115, 119, 119, 119, 121], "ζ = 1/2*": [30, 30, 52, 52, 53, 54, 56, 56, 56, 57, 59, 63, 63, 71, 81, 81, 82, 83, 85, 87, 87, 89, 92, 94, 95, 95, 101, 104, 104, 107, 108, 110, 111, 111, 114, 116, 116, 116, 121, 121, 121, 122], "ζ = 1": [49, 49, 49, 49, 52, 52, 52, 52, 52, 52, 52, 52, 82, 82, 82, 82, 82, 82, 91, 91, 91, 91, 91, 91, 99, 99, 99, 99, 104, 104, 104, 104, 104, 104, 119, 119, 119, 119, 119, 119, 121, 121]}, "(ζ, ζ, 0)": {"ζ = 0": [0, 0, 0, 57, 57, 57, 63, 63, 63, 65, 65, 65, 66, 66, 66, 79, 79, 79, 85, 87, 87, 87, 90, 90, 90, 101, 101, 110, 110, 110, 110, 110, 111, 111, 111, 115, 115, 115, 119, 119, 119, 121], "ζ = 1/4*": [22, 23, 40, 51, 51, 53, 56, 59, 61, 62, 63, 65, 69, 70, 75, 75, 81, 82, 85, 87, 89, 90, 90, 92, 94, 99, 100, 103, 106, 108, 108, 111, 112, 113, 114, 116, 117, 117, 118, 120, 120, 122], "ζ = 1/2": [40, 40, 43, 43, 52, 52, 57, 57, 60, 60, 65, 65, 68, 68, 74, 74, 84, 84, 85, 85, 86, 86, 93, 93, 97, 97, 103, 103, 106, 106, 108, 108, 112, 112, 116, 116, 118, 118, 119, 119, 123, 123]}, "(ζ, ζ, ζ)": {"ζ = 0": [0, 0, 0, 57, 57, 57, 63, 63, 63, 65, 65, 65, 66, 66, 66, 79, 79, 79, 85, 87, 87, 87, 90, 90, 90, 101, 101, 110, 110, 110, 110, 110, 111, 111, 111, 115, 115, 115, 119, 119, 119, 121], "ζ = 1/2*": [40, 40, 48, 48, 55, 55, 55, 55, 60, 60, 60, 60, 61, 61, 80, 80, 80, 80, 89, 89, 91, 91, 91, 91, 99, 99, 100, 100, 100, 100, 114, 114, 114, 114, 115, 115, 117, 117, 122, 122, 122, 122], "ζ = 1": [49, 49, 49, 49, 52, 52, 52, 52, 52, 52, 52, 52, 82, 82, 82, 82, 82, 82, 91, 91, 91, 91, 91, 91, 99, 99, 99, 99, 104, 104, 104, 104, 104, 104, 119, 119, 119, 119, 119, 119, 121, 121]}}, "density_of_states": {"bin_width_cm-1": 10, "percent_of_modes": [0, 0, 1, 2, 6, 13, 11, 5, 12, 13, 12, 18, 7]}, "mean_frequency_cm-1": 86, "mean_frequency_by_element_cm-1": {"Th": 84, "Bi": 87}, "debye_temperature_of_the_mean_frequency_K": 165, "widest_gap_cm-1": 0, "zero_point_energy_meV_per_atom": 16.0, "vibrational_free_energy_meV_per_atom": {"50 K": 14, "100 K": 6, "200 K": -27, "298 K": -72, "600 K": -253, "1000 K": -555}, "vibrational_entropy_J_per_K_mol_atoms": {"50 K": 9.5, "100 K": 22.7, "200 K": 38.8, "298 K": 48.5, "600 K": 65.8, "1000 K": 78.5}, "isochoric_heat_capacity_J_per_K_mol_atoms": {"50 K": 15.3, "100 K": 21.8, "200 K": 24.1, "298 K": 24.6, "600 K": 24.8, "1000 K": 24.9}, "isochoric_specific_heat_at_298_K_J_per_g_K": 0.112, "mean_on_site_force_constant_N_per_m": {"Th": 108, "Bi": 101}, "rms_displacement_along_one_axis_at_298_K_Å": {"Th": 0.084, "Bi": 0.084}, "rms_displacement_along_one_axis_at_0_K_Å": {"Th": 0.032, "Bi": 0.032}}, "structure": {"cell": {"a": 9.616}, "sites": [["Th", "12a", 0.375, 0, 0.25], ["Bi", "16c", 0.0791, 0.0791, 0.0791]], "relaxed_in": "r²SCAN+rVV10", "starting_structure": "a calculated one from the Materials Project"}, "ground_state": {"method": "r²SCAN+rVV10", "program": "dft", "energy_above_hull_meV_per_atom": 0, "magnetic_order": "none"}, "notes_on_the_results": {"notes": ["With so small a gap the electrons are smeared by 0.15 eV, as a metal's are, which can put some of them across it.", "The zone's boundary is listed only where a wave doubles the cell. The softest mode there has 54% of its kinetic energy on Bi and 46% on Th, and moves the atoms mostly across the wavevector.", "The spectrum has no gap wider than 6 cm⁻¹.", "The remaining notes are on the crystal's structure and ground state.", "Spin–orbit coupling takes the ground state's density of states at the Fermi level from 0.00 to 0.03 per eV per atom."]}, "run_times": {"this_property": ["r²SCAN+rVV10 single point (14 atoms, 128 k-points): 33 s on 4 vCPUs (AMD EPYC).", "r²SCAN+rVV10 single point, 17 runs: from 22 s (14 atoms, 128 k-points) to 2.5 min (28 atoms, 4×4×4 k-mesh) on 16 vCPUs (AMD EPYC), summing to 30 min.", "phonopy, phonon spectrum and thermal properties from given force constants (14 atoms): 2 s on 4 vCPUs (AMD EPYC).", "phonopy, phonon density of states from given force constants (14 atoms): 2 s on 4 vCPUs (AMD EPYC).", "phonopy, phonon dispersion from given force constants (14 atoms): 2 s on 4 vCPUs (AMD EPYC).", "Together these used 8.0 vCPU-hours."]}}